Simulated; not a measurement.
{"step": "PtF6* + B* → PtF5* + BF*", "face": "Pt(111)", "about": "Part of a network of reactions for the thermal atomic layer deposition of Pt on itself. The slab was cut from the crystal at rev-vdW-DF2's lattice (a = 3.954 Å), and is 6.8 Å thick, with its lowest 50% of atoms held. In rev-vdW-DF2's tests of this slab with Cl, CO and an adatom, a finer k-mesh than the energies' moved an energy of adsorption by up to 0.02 eV (1.5%), a wider cell (where the site was the same) by 0.03 eV (1.7%), and more held layers by 0.04 eV (2.7%), where the percentages are of those energies' mean size.", "method": "Plane-wave PAW DFT in our DFT code. rev-vdW-DF2 made the structures and vibrations, from starts that learned potentials proposed, and r²SCAN+rVV10, optB88-vdW and RPBE are single points on those structures. optB88-vdW is close kin to rev-vdW-DF2, so their agreement shows little, and RPBE has no dispersion, so it binds large fragments too weakly. A star marks what is adsorbed. Each fragment is alone in its cell on a clean face, where a film that grows is crowded and rough. Energies are electronic, with no zero-point energy unless they say so. The slab is Pt76, with its lowest 38 atoms held, in a cell of 1.29 nm² by 25 Å, with a dipole correction. Its k-mesh is 2×2 shifted for structures and 3×3 shifted for energies, which are extrapolated from a Gaussian smearing of 0.2 eV. Each energy had a search for lower electronic states. rev-vdW-DF2's also tested for a magnet, and the other methods have spin only where it found one. Wavenumbers are with the slab held still, so by the reduced mass the stretch of a bond to one of its atoms is too low, by up to about half where that atom is much the lighter. Reactants and products are each at their lowest found, and apart, from runs that aren't among those timed here. For a metal complex that any cycle doses, a whole silane, H2, O2, O3 and N2O, that is only among the forms in which it lands from the gas. Atoms count as bonded within 1.22 times the sum of their covalent radii plus 0.1 Å, and hollows of different stacking aren't told apart.", "search": "The learned potential PET-MAD began 18 scans and 40 guesses with the bonds half made, and refined the lowest, which it also tried at 24 other places. Another learned potential climbed from 32 copies of the lowest tops. DFT tried 3 of the lowest paths, and a lower one may exist. Moves between sites and conformers are taken to be faster than the step. One calculator jumped between all these structures, which is the likely cause of any warning on its trajectory's energy.", "known_errors": ["Against 15 barriers of small molecules on Ru, Rh, Ir and NiAl, derived from measurements (three are those of functionals that match molecular beams, one of them RPBE), the mean absolute error was 0.41 eV (46% of the mean size) in rev-vdW-DF2, 0.50 (55%) in r²SCAN+rVV10, 0.35 (39%) in optB88-vdW and 0.16 (18%) in RPBE. On average rev-vdW-DF2 put the 7 from the gas 0.56 eV (77%) too low, the 5 splittings on the surface 0.29 eV (31%) too low and the 3 recombinations 0.28 eV (22%) too high. In rev-vdW-DF2, 29 differences between them of over 0.2 eV (0.87 on average) were 58% off, and 86% had the right sign. So rev-vdW-DF2 missed our pass mark (0.2 eV and 25%, with differences under 50% off and 85% right in sign). RPBE met it. Trends between faces are barely tested. No measured case had a halogen, a precursor or a large ligand, or was on Mo or a silicide.", "In all 26 whole reactions that were checked against tabulated enthalpies (of metal halides, carbonyls and RuO₄), all four methods put the way from the gaseous precursor to the film too far uphill, by a mean 1.6 to 1.9 eV a molecule (47% to 57% of the mean size). Their spread doesn't show this error, and how it's shared among the steps is unknown.", "A random 162 steps were searched again on PET-MAD alone, about three times as hard and from another seed. In rev-vdW-DF2 its top was over 0.1 eV lower (about 14% of a typical barrier) in 24, and that much higher in 11. Only 10 of the lower ones were converged saddles that lead to the products, and those were at most 0.5 eV lower.", "As a test of the program alone, VASP made r²SCAN+rVV10 single points on the same structures for 1099 steps of smaller fragments without spin. Its barriers differed from our DFT code's by a mean 0.004 eV (0.6% of their mean size), and by at most 0.03."], "outcome": "The top is a saddle that was converged on DFT's forces, with a negative curvature along its mode. DFT relaxations from its two sides gave the structures before and after it. Those could stop at 0.05 eV/Å, so either may be a shelf and no true minimum.", "top_above_the_reactants_eV": {"rev-vdW-DF2": 0.4, "r²SCAN+rVV10": 0.51, "optB88-vdW": 0.37, "RPBE": 0.35, "range": "0.16 eV, 39% of their mean size (0.14 eV without RPBE)"}, "reaction_energy_eV": {"rev-vdW-DF2": -2.98, "r²SCAN+rVV10": -2.97, "optB88-vdW": -2.99, "RPBE": -2.82, "range": "0.17 eV, 6% of their mean size (0.02 eV without RPBE)", "signs": "agree"}, "rates": {"about": "By transition-state theory, at kT/h over the highest in free energy of the top and the two sides, with no tunnelling, diffusion or count of equivalent paths. Where two fragments meet, a constant is per site, and is to be multiplied by both coverages. The adsorbate's atoms vibrate harmonically on a rigid slab, with imaginary modes and those under 50 cm⁻¹ raised to that, which understates the entropy of what is loosely bound.", "°C": [200, 300, 400], "forward": {"rev-vdW-DF2_zero_point_change_to_the_top_eV": -0.02, "rev-vdW-DF2_prefactor_over_the_top_at_300_°C_per_s": "3.5e+12", "log10_rate_constant_per_s": {"rev-vdW-DF2": [8.5, 9.2, 9.8], "r²SCAN+rVV10": [7.3, 8.2, 8.9], "optB88-vdW": [8.8, 9.4, 9.9], "RPBE": [9.0, 9.6, 10.1], "range": [1.7, 1.4, 1.2], "range_without_RPBE": [1.5, 1.2, 1.0]}}, "backward": {"rev-vdW-DF2_zero_point_change_to_the_top_eV": -0.02, "rev-vdW-DF2_prefactor_over_the_top_at_300_°C_per_s": "1.6e+12", "log10_rate_constant_per_s": {"rev-vdW-DF2": [-23.6, -17.3, -12.9], "r²SCAN+rVV10": [-24.7, -18.3, -13.7], "optB88-vdW": [-23.5, -17.2, -12.9], "RPBE": [-21.4, -15.6, -11.4], "range": [3.3, 2.7, 2.3], "range_without_RPBE": [1.2, 1.1, 0.8]}}}, "in_rev-vdW-DF2": {"apart": {"PtF6*": "F to 1 Pt (×3)", "B*": "B to 3 Pt", "PtF5*": "Pt to 1 Pt; F to 1 Pt (×2)", "BF*": "B to 3 Pt"}, "along_the_path": {"before": {"eV_against_the_top_on_the_structures_mesh": -0.03, "parting_Pt1–F7_Å": 1.99, "forming_F7–B8_Å": 2.59, "bonded": "F to 1 Pt (×3); B to 3 Pt"}, "top": {"eV_against_the_top_on_the_structures_mesh": 0.0, "parting_Pt1–F7_Å": 2.01, "forming_F7–B8_Å": 2.23, "bonded": "F to 1 Pt (×2); B to 3 Pt"}, "after": {"eV_against_the_top_on_the_structures_mesh": -2.87, "parting_Pt1–F7_Å": 3.4, "forming_F7–B8_Å": 1.3, "bonded": "Pt to 1 Pt; F to 1 Pt (×2); B to 3 Pt"}}, "at_the_top": {"bonds_to_the_slab_Å": {"F3–Pt(s)": [2.15], "F5–Pt(s)": [2.15], "B8–Pt(s)": [1.96, 1.96, 2.02]}, "own_bonds_Å": {"Pt1–F2": 1.9, "Pt1–F3": 2.02, "Pt1–F4": 1.9, "Pt1–F5": 2.02, "Pt1–F6": 1.9, "Pt1–F7": 2.01}, "bader_charge_e": -0.33, "bader_charges_e": {"Pt1": 1.97, "F2": -0.48, "F3": -0.55, "F4": -0.48, "F5": -0.55, "F6": -0.49, "F7": -0.58, "B8": 0.83}, "work_function_eV": {"clean": 5.95, "with_it": 7.78}, "d_band_centre_of_the_bonded_atoms_when_clean_eV": -2.18, "largest_move_of_a_slab_atom_Å": 0.2, "wavenumbers_cm-1": "27i 30 36 71 73 100 171 172 199 202 208 215 248 311 327 362 432 438 461 497 591 609 615 623", "structure_Å": "Pt1 0.00 0.00 3.38; F2 1.51 0.04 4.53; F3 -1.61 -0.05 2.17; F4 -0.99 1.13 4.53; F5 1.07 -1.21 2.17; F6 -0.68 -1.57 4.21; F7 0.71 1.64 2.45; B8 1.38 3.18 0.98; Pt(s) -1.59 -0.04 0.02; Pt(s) 1.06 -1.18 0.02; Pt(s) 3.13 3.33 0.11; Pt(s) 0.67 1.55 0.04; Pt(s) 0.29 4.56 0.11"}}, "notes": ["PtF6* is taken as it lands from the gas, with no full bond from its Pt to the slab. A form with one may be much lower, and may be the one in which it lands on another face."], "run_times": ["a search for a fragment's poses with the learned potential PET-MAD (83 atoms): 979 s on 16 vCPUs (Intel Xeon).", "a search for a step's saddles with the learned potential PET-MAD (84 atoms): 2,290 s on 16 vCPUs (Intel Xeon).", "rev-vdW-DF2 search for a saddle and its ends in our DFT code, with the learned potential PET-MAD choosing the steps, 2 runs (84 atoms): 1,066 to 1,666 s each on 16 vCPUs (AMD EPYC).", "rev-vdW-DF2 relaxation of a slab in our DFT code (76 atoms): 85 s on 16 vCPUs (Intel Xeon).", "rev-vdW-DF2 single point on a slab in our DFT code, with a search for lower electronic states, 3 runs (76 to 84 atoms): 26 to 678 s each on 16 vCPUs (AMD EPYC, Intel Xeon).", "r²SCAN+rVV10 single point on a slab in our DFT code, with a search for lower electronic states, 2 runs (76 to 84 atoms): 201 to 656 s each on 16 vCPUs (AMD EPYC, Intel Xeon).", "optB88-vdW single point on a slab in our DFT code, with a search for lower electronic states, 2 runs (76 to 84 atoms): 94 to 106 s each on 16 vCPUs (AMD EPYC).", "RPBE single point on a slab in our DFT code, with a search for lower electronic states, 2 runs (76 to 84 atoms): 69 to 88 s each on 16 vCPUs (AMD EPYC, Intel Xeon).", "searches for saddles and their ends with a learned potential, and not DFT (84 atoms): 23 s on one shared H100.", "rev-vdW-DF2 force constants of an adsorbate by finite differences in our DFT code, 2 runs (84 atoms): 507 to 1,070 s each on 16 vCPUs (AMD EPYC, Intel Xeon)."]}